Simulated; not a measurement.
{"formula": "Rb3Ca2RhO6", "space_group": "C2/m", "property": "relaxed structure and formation energy", "method": {"name": "r²SCAN", "program": "dft", "known_error": "On oxides and halides in our tests, it missed measured formation enthalpies by 0.07 eV per atom and volumes by 1% on average. Its competing phases and elements may have used any of our builds. Put on one zero, their energies agreed within 0.13 meV per atom in nine of ten, but about one magnetic run in fifty ended in another state."}, "notes": ["A learned potential took the relaxation's first steps, and DFT finished it. No distortion of lower symmetry was looked for, except any that an order of spins or orbitals brings, so the crystal may be unstable against one.", "The hull is built from a list of measured and predicted phases of these elements, in the same method. Most of those were relaxed by a learned potential and then loosely by DFT, which in a few left the potential's cell as it was.", "In our tests the cohesive energies of 22 transition metals missed by 0.4 eV per atom on average, and a compound carries its elements' errors in proportion.", "A label such as Rb1 counts that element's sites, in the structure's order.", "The formation energy is relative to bcc Rb, fcc Ca, fcc Rh and O₂ molecules.", "Our list of phases has no other structure of this formula, so none was compared.", "The calculation leaves out spin–orbit coupling, which is strong on Rh, and can change or remove the moments, and with them the order and any gap.", "r²SCAN can choose the wrong magnetic order, or give one to a crystal that really has none."], "caution": "Some of these results are doubtful; see the notes after them.", "values": {"formation_energy_eV_per_atom": -1.858, "energy_above_hull_meV_per_atom": 35, "cohesive_energy_eV_per_atom": 4.27, "band_gap_eV": 0.27, "gap_is_direct": false, "least_direct_gap_eV": 0.32, "density_g_per_cm3": 4.73, "volume_Å3_per_atom": 15.67, "magnetic_order": "ferromagnetic", "kind_of_order_is_decided_in_this_method": false, "net_moment_μB_per_formula_unit": 2.0, "dimensions_of_bonding": 3, "is_polar": false, "nearest_neighbours_Å": {"Rh–O": 2.0, "Ca–O": 2.36, "Rb–O": 2.76}, "neighbours": {"Rb1": "6 O (4 at 2.76 and 2 at 2.99 Å)", "Rb2": "6 O (2 at 2.76, 2 at 2.77 and 2 at 3.02 Å)", "Ca": "6 O (2 at 2.36, 2 at 2.37 and 2 at 2.38 Å) [CaO₆ octahedron, angles 71 to 100°]", "Rh": "6 O (4 at 2.00 and 2 at 2.06 Å) [RhO₆ octahedron]", "O1": "1 Rh at 2.06 Å, 2 Ca at 2.36 Å and 3 Rb (2 at 2.76 and 1 at 2.99 Å)", "O2": "1 Rh at 2.00 Å, 2 Ca at 2.37 and 2.38 Å and 3 Rb (1 at 2.76, 1 at 2.77 and 1 at 3.02 Å)"}, "shortest_distances_of_other_pairs_Å": {"Ca–Ca": 3.34, "Rb–Rb": 3.35, "Ca–Rh": 3.38, "Rb–Ca": 3.72, "Rb–Rh": 3.73}, "lowest_mixture_of_other_formulas": [{"formula": "CaO", "space_group": "Fm-3m", "share_of_atoms": 0.333, "formation_energy_eV_per_atom": -3.219, "structure_is_from": "the Materials Project"}, {"formula": "Rb3Rh2O6", "space_group": "R-3", "share_of_atoms": 0.306, "formation_energy_eV_per_atom": -1.237, "structure_is_by_analogy": true}, {"formula": "Rb4RhO4", "space_group": "I4/m", "share_of_atoms": 0.25, "formation_energy_eV_per_atom": -1.27, "structure_is_from": "Alexandria"}, {"formula": "Rb2O2", "space_group": "Immm", "share_of_atoms": 0.111, "formation_energy_eV_per_atom": -1.125, "structure_is_from": "the Materials Project"}], "energy_above_that_mixture_meV_per_atom": 35}, "structure": {"cell": {"a": 5.869, "b": 10.101, "c": 6.637, "beta": 107.09}, "sites": [["Rb", "2a", 0, 0, 0], ["Rb", "4g", 0, 0.3315, 0], ["Ca", "4h", 0, 0.1653, 0.5], ["Rh", "2d", 0, 0.5, 0.5], ["O", "4i", 0.2661, 0, 0.6792], ["O", "8j", 0.2014, 0.3567, 0.6733]], "relaxed_in": "r²SCAN", "before_relaxation": {"source": "a calculated one from the Alexandria database", "space_group": "C2/m", "cell": {"a": 5.934, "b": 10.268, "c": 6.691, "beta": 107.14}, "sites": [["Rb", "2a", 0, 0, 0], ["Rb", "4g", 0, 0.3323, 0], ["Ca", "4h", 0, 0.1664, 0.5], ["Rh", "2d", 0, 0.5, 0.5], ["O", "4i", 0.2676, 0, 0.6777], ["O", "8j", 0.204, 0.3548, 0.6751]]}}, "notes_on_the_results": {"notes": ["Opposed spins lay about as low or lower in the rougher runs, and that order may not have been relaxed in the structure by which parallel spins then gained, so the kind of order isn't decided.", "Through its 6 O, Ca shares edges with 3 Ca and 3 Rh. Through its 6 O, Rh shares edges with 6 Ca. That count leaves out Rb.", "A distortion to a lower symmetry strains the crystal by up to 0.5% and shifts atoms by up to 0.05 Å, which is averaged out in the structure that is given. Before that averaging, Rh has 6 O (2 at 1.95 and 4 at 2.06 Å).", "The band gap is indirect, from a point near k = (0.63, 0.06, −0.06) to a point near k = (0.23, 0.2, −0.24). Both edges of the gap belong to the minority spin. The least direct gap within one spin lies at a point near k = (0.25, 0.22, −0.24). Here k is in the reciprocal axes of the conventional cell.", "Without a U, the gap in r²SCAN of a compound with moments on an open d shell can be several times too narrow."]}, "run_times": {"relaxation_and_ground_state": ["The learned potential PET-MAD, first guess at the structure, which DFT may not use (12 atoms): 10 s on 4 vCPUs (Intel Xeon).", "r²SCAN single point, 2 runs (12 atoms): 8 s (48 k-points, spin-polarised) and 12 s (180 k-points, light settings) on 4 vCPUs.", "r²SCAN single point, 16 runs (spin-polarised): from 11 s (12 atoms, 160 k-points, light settings) to 2.0 min (48 atoms, 60 k-points) on 16 vCPUs, summing to 11 min.", "r²SCAN relaxation, 3 runs (spin-polarised): from 25 s (12 atoms, 192 k-points, 5 steps) to 2.3 min (48 atoms, 32 k-points, 7 steps) on 16 vCPUs (Intel Xeon), summing to 3.8 min.", "r²SCAN single point with band energies, 3 runs (12 atoms, 245 k-points, spin-polarised): from 13 s (bands at 15 k-points) to 41 s (bands at 367 k-points) on 16 vCPUs, summing to 87 s.", "Together these used 4.4 vCPU-hours."]}}